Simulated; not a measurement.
{"formula": "La2Ru", "space_group": "Pnma", "property": "plasma frequency and Fermi velocity", "method": {"name": "r²SCAN", "program": "The DFT code and BoltzTraP2 26.3.1", "known_error": "In our tests on 28 metals, its plasma frequencies missed the measured ones by 13% in the median and were mostly too high, most of all in the magnets Fe and FeSn, at 1.7 and 2.6 times the measured."}, "notes": ["BoltzTraP2 interpolated the bands from 1904 irreducible k-points. The sums over the Fermi surface are at 300 K, without spin–orbit coupling. The plasma frequency is Drude's, unscreened. All electrons are taken to have one mean free path λ, which isn't calculated. Correlations that make electrons heavier are left out."], "structure": {"cell": {"a": 7.353, "b": 5.387, "c": 8.454}, "sites": [["La", "4c", 0.033, 0.25, 0.1563], ["La", "4c", 0.1243, 0.25, 0.6068], ["Ru", "4c", 0.2455, 0.25, 0.9333]], "relaxed_in": "r²SCAN", "starting_structure": "a calculated one from the Open Quantum Materials Database"}, "values": {"plasma_frequency_eV": 2.56, "rms_fermi_velocity_1e5_m_per_s": 3.36, "resistivity_times_mean_free_path_1e-16_ohm_m2": 26.5, "lowest_plasma_frequency_eV": 2.48, "highest_plasma_frequency_eV": 2.61, "resistivity_times_mean_free_path_along_best_axis_1e-16_ohm_m2": 24.7, "resistivity_times_mean_free_path_along_worst_axis_1e-16_ohm_m2": 28.7}, "ground_state": {"method": "r²SCAN", "program": "dft", "energy_above_hull_meV_per_atom": 0, "magnetic_order": "none"}, "notes_on_the_results": {"notes": ["The plasma frequency is 2.61 eV along b, 2.60 along a and 2.48 along c, with a root mean square of 2.56. On their own k-mesh, these sums have 0.62 states per eV and atom at the Fermi level.", "The resistivity times λ is 24.7 × 10⁻¹⁶ Ω m² along b, 26.6 along a and 28.7 along c, with a harmonic mean of 26.5."]}, "run_times": {"this_property": ["r²SCAN single point with band energies, 10 runs (12 atoms, 144 k-points): from 15 s (bands at 54 k-points) to 63 s (bands at 295 k-points) on 16 vCPUs, summing to 6.8 min.", "BoltzTraP2, band interpolation and Boltzmann transport, 5 runs (12 atoms, 8 bands): from 3 s (120 irreducible k-points) to 22 s (1,904 irreducible k-points) on 4 vCPUs (AMD EPYC), summing to 39 s.", "Together these used 1.9 vCPU-hours."]}}